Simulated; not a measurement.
{"step": "Ti(CH3)2* + H* → Ti(CH3)* + CH4*", "face": "TiSi(210)", "about": "Part of a network of reactions for the thermal atomic layer deposition of TiSi on itself. The slab was cut from the crystal at rev-vdW-DF2's lattice (a = 6.520, b = 3.632, c = 4.994 Å), and is 8.2 Å thick, with its lowest 56% of atoms held and Si outermost. In rev-vdW-DF2 it had the lowest surface energy of 38 endings of 9 low-index faces that aren't polar, each in its smallest cell, at chemical potentials midway between those of the film's equilibria with its two neighbouring solids. In rev-vdW-DF2's tests of this slab with Cl, CO and an adatom, a finer k-mesh than the energies' moved an energy of adsorption by up to 0.005 eV (0.3%), a wider cell (where the site was the same) by 0.006 eV (0.4%), and more held layers by 0.03 eV (1.6%), where the percentages are of those energies' mean size.", "method": "Plane-wave PAW DFT in our DFT code. rev-vdW-DF2 made the structures and vibrations, from starts that learned potentials proposed, and r²SCAN+rVV10, optB88-vdW and RPBE are single points on those structures. optB88-vdW is close kin to rev-vdW-DF2, so their agreement shows little, and RPBE has no dispersion, so it binds large fragments too weakly. A star marks what is adsorbed. Each fragment is alone in its cell on a clean face, where a film that grows is crowded and rough. Energies are electronic, with no zero-point energy unless they say so. The slab is Ti32Si32, with its lowest 36 atoms held, in a cell of 0.97 nm² by 25 Å, with a dipole correction. Its k-mesh is 2×2 shifted for structures and 3×3 shifted for energies, which are extrapolated from a Gaussian smearing of 0.2 eV. Each energy had a search for lower electronic states. rev-vdW-DF2's also tested for a magnet, and the other methods have spin only where it found one. Wavenumbers are with the slab held still, so by the reduced mass the stretch of a bond to one of its atoms is too low, by up to about half where that atom is much the lighter. Reactants and products are each at their lowest found, and apart, from runs that aren't among those timed here. Atoms count as bonded within 1.22 times the sum of their covalent radii plus 0.1 Å, and hollows of different stacking aren't told apart.", "search": "The learned potential PET-MAD began 18 scans and 40 guesses with the bonds half made, and refined the lowest, which it also tried at 24 other places. Another learned potential climbed from 32 copies of the lowest tops. DFT tried 2 of the lowest paths, and a lower one may exist. Moves between sites and conformers are taken to be faster than the step. One calculator jumped between all these structures, which is the likely cause of any warning on its trajectory's energy.", "known_errors": ["Against 15 barriers of small molecules on Ru, Rh, Ir and NiAl, derived from measurements (three are those of functionals that match molecular beams, one of them RPBE), the mean absolute error was 0.41 eV (46% of the mean size) in rev-vdW-DF2, 0.50 (55%) in r²SCAN+rVV10, 0.35 (39%) in optB88-vdW and 0.16 (18%) in RPBE. On average rev-vdW-DF2 put the 7 from the gas 0.56 eV (77%) too low, the 5 splittings on the surface 0.29 eV (31%) too low and the 3 recombinations 0.28 eV (22%) too high. In rev-vdW-DF2, 29 differences between them of over 0.2 eV (0.87 on average) were 58% off, and 86% had the right sign. So rev-vdW-DF2 missed our pass mark (0.2 eV and 25%, with differences under 50% off and 85% right in sign). RPBE met it. Trends between faces are barely tested. No measured case had a halogen, a precursor or a large ligand, or was on Mo or a silicide.", "In all 26 whole reactions that were checked against tabulated enthalpies (of metal halides, carbonyls and RuO₄), all four methods put the way from the gaseous precursor to the film too far uphill, by a mean 1.6 to 1.9 eV a molecule (47% to 57% of the mean size). Their spread doesn't show this error, and how it's shared among the steps is unknown.", "A random 162 steps were searched again on PET-MAD alone, about three times as hard and from another seed. In rev-vdW-DF2 its top was over 0.1 eV lower (about 14% of a typical barrier) in 24, and that much higher in 11. Only 10 of the lower ones were converged saddles that lead to the products, and those were at most 0.5 eV lower.", "As a test of the program alone, VASP made r²SCAN+rVV10 single points on the same structures for 1099 steps of smaller fragments without spin. Its barriers differed from our DFT code's by a mean 0.004 eV (0.6% of their mean size), and by at most 0.03."], "outcome": "The top is a saddle that was converged on DFT's forces, with a negative curvature along its mode. DFT relaxations from its two sides gave the structures before and after it. Those could stop at 0.05 eV/Å, so either may be a shelf and no true minimum. It's the highest point of a path of several stages, not all of which DFT followed.", "top_above_the_reactants_eV": {"rev-vdW-DF2": 0.7, "r²SCAN+rVV10": 0.75, "optB88-vdW": 0.75, "RPBE": 0.69, "range": "0.06 eV, 8% of their mean size (0.05 eV without RPBE)"}, "reaction_energy_eV": {"rev-vdW-DF2": 0.39, "r²SCAN+rVV10": 0.34, "optB88-vdW": 0.36, "RPBE": 0.17, "range": "0.22 eV, 70% of their mean size (0.05 eV without RPBE)", "signs": "agree"}, "rates": {"about": "By transition-state theory, at kT/h over the highest in free energy of the top and the two sides, with no tunnelling, diffusion or count of equivalent paths. Where two fragments meet, a constant is per site, and is to be multiplied by both coverages. The adsorbate's atoms vibrate harmonically on a rigid slab, with imaginary modes and those under 50 cm⁻¹ raised to that, which understates the entropy of what is loosely bound.", "°C": [200, 300, 400], "forward": {"rev-vdW-DF2_zero_point_change_to_the_top_eV": 0.01, "rev-vdW-DF2_prefactor_over_the_top_at_300_°C_per_s": "8.9e+12", "log10_rate_constant_per_s": {"rev-vdW-DF2": [5.3, 6.7, 7.6], "r²SCAN+rVV10": [4.8, 6.2, 7.3], "optB88-vdW": [4.8, 6.3, 7.3], "RPBE": [5.4, 6.8, 7.7], "range": [0.6, 0.6, 0.4], "range_without_RPBE": [0.5, 0.5, 0.3]}}, "backward": {"rev-vdW-DF2_zero_point_change_to_the_top_eV": -0.14, "rev-vdW-DF2_prefactor_over_the_top_at_300_°C_per_s": "3.6e+11", "log10_rate_constant_per_s": {"rev-vdW-DF2": [9.7, 10.0, 10.2], "r²SCAN+rVV10": [8.6, 9.1, 9.5], "optB88-vdW": [8.9, 9.4, 9.7], "RPBE": [7.4, 8.2, 8.7], "range": [2.3, 1.8, 1.5], "range_without_RPBE": [1.1, 0.9, 0.7]}}}, "in_rev-vdW-DF2": {"apart": {"Ti(CH3)2*": "Ti to 2 Si and 3 Ti; C to 1 Ti (×2)", "H*": "H to 1 Si and 2 Ti", "Ti(CH3)*": "Ti to 2 Si and 3 Ti; C to 1 Ti", "CH4*": "no bond to the slab"}, "along_the_path": {"before": {"eV_against_the_top_on_the_structures_mesh": -0.9, "parting_Ti1–C6_Å": 2.18, "forming_C6–H10_Å": 2.38, "bonded": "Ti to 2 Si and 3 Ti; C to 1 Ti (×2); H to 2 Ti"}, "top": {"eV_against_the_top_on_the_structures_mesh": 0.0, "parting_Ti1–C6_Å": 2.26, "forming_C6–H10_Å": 1.41, "bonded": "Ti to 2 Si and 3 Ti; C to 1 Ti; H to 1 Ti"}, "after": {"eV_against_the_top_on_the_structures_mesh": -0.31, "parting_Ti1–C6_Å": 2.42, "forming_C6–H10_Å": 1.13, "bonded": "Ti to 2 Si and 3 Ti; C to 1 Ti"}}, "at_the_top": {"bonds_to_the_slab_Å": {"Ti1–Si(s)": [2.41, 2.69], "Ti1–Ti(s)": [2.73, 3.03, 3.15], "C2–Ti(s)": [2.44], "H10–Ti(s)": [2.01]}, "own_bonds_Å": {"Ti1–C2": 2.12, "Ti1–C6": 2.26, "Ti1–H10": 1.87}, "bader_charge_e": 0.11, "bader_charges_e": {"Ti1": 1.18, "C2": -0.56, "C6": -0.37}, "work_function_eV": {"clean": 4.59, "with_it": 3.65}, "d_band_centre_of_the_bonded_atoms_when_clean_eV": 1.03, "largest_move_of_a_slab_atom_Å": 0.37, "wavenumbers_cm-1": "944i 103 118 139 153 176 224 251 270 285 355 370 521 540 568 688 1102 1136 1211 1328 1337 1356 1368 1496 2797 2803 2875 2886 2916 2987", "structure_Å": "Ti1 0.00 0.00 1.34; C2 1.14 -1.60 2.13; H3 1.86 -0.98 2.70; H4 1.65 -2.56 1.93; H5 0.27 -1.85 2.78; C6 -0.70 1.93 2.28; H7 -1.22 2.88 2.05; H8 -1.50 1.23 2.63; H9 0.01 2.15 3.09; H10 0.18 1.86 1.18; Si(s) -0.54 0.10 -1.01; Ti(s) 1.75 1.28 -0.78; Ti(s) -0.98 2.49 -0.33; Ti(s) 1.20 -1.83 -0.30; Si(s) -1.42 -1.90 0.06"}}, "notes_on_the_results": {"doubts": ["The minimum just before the top, with the reactants side by side, lies 0.19 eV below them apart, so the barrier from there is that much higher."]}, "run_times": ["a search for a fragment's poses with the learned potential PET-MAD (73 atoms): 954 s on 16 vCPUs (Intel Xeon).", "a search for a step's saddles with the learned potential PET-MAD (74 atoms): 2,160 s on 16 vCPUs (Intel Xeon).", "rev-vdW-DF2 search for a saddle and its ends in our DFT code, with the learned potential PET-MAD choosing the steps (74 atoms): 509 s on 16 vCPUs (AMD EPYC).", "rev-vdW-DF2 relaxation of a slab in our DFT code (64 atoms): 52 s on 16 vCPUs (Intel Xeon).", "rev-vdW-DF2 single point on a slab in our DFT code, with a search for lower electronic states, 3 runs (64 to 74 atoms): 60 to 389 s each on 16 vCPUs (AMD EPYC, Intel Xeon).", "r²SCAN+rVV10 single point on a slab in our DFT code, with a search for lower electronic states, 2 runs (64 to 74 atoms): 166 to 346 s each on 16 vCPUs (Intel Xeon).", "optB88-vdW single point on a slab in our DFT code, with a search for lower electronic states, 2 runs (64 to 74 atoms): 36 to 72 s each on 16 vCPUs (AMD EPYC, Intel Xeon).", "RPBE single point on a slab in our DFT code, with a search for lower electronic states, 2 runs (64 to 74 atoms): 32 to 60 s each on 16 vCPUs (Intel Xeon).", "searches for saddles and their ends with a learned potential, and not DFT (74 atoms): 22 s on one shared H100.", "rev-vdW-DF2 force constants of an adsorbate by finite differences in our DFT code, 2 runs (74 atoms): 299 to 563 s each on 16 vCPUs (AMD EPYC, Intel Xeon)."]}